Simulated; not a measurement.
{"formula": "LuH2", "space_group": "Fm-3m", "property": "relaxed structure and ground state", "method": {"name": "r²SCAN", "program": "dft", "in_general": "The crystal is relaxed with density functional theory in a plane-wave PAW code, using r²SCAN, a meta-GGA functional, with spin. DFT starts from a learned potential's guess (PET-MAD or PET-OMat) where that lies near the starting structure, and from the starting structure too where the guess goes far. A few collinear magnetic orders are tried wherever a moment survives, and the relaxation keeps the starting symmetry unless such an order lowers it. All this is at 0 K, for perfectly ordered crystals, without zero-point energy, spin–orbit coupling, a Hubbard U or long-range dispersion forces."}, "structure": {"cell": {"a": 4.993}, "sites": [["Lu", "4a", 0, 0, 0], ["H", "8c", 0.25, 0.25, 0.25]], "relaxed_in": "r²SCAN", "starting_structure": "a measured one from the Crystallography Open Database", "before_relaxation": {"space_group": "Fm-3m", "cell": {"a": 5.033}, "sites": [["Lu", "4a", 0, 0, 0], ["H", "8c", 0.25, 0.25, 0.25]]}}, "values": {"volume_Å3_per_atom": 10.37, "density_g_per_cm3": 9.45, "formation_energy_eV_per_atom": -0.758, "cohesive_energy_eV_per_atom": 3.76, "band_gap_eV": 0.0, "magnetic_order": "none"}, "measured": ["Measured at an unlisted temperature: a = 5.033 Å (Wyckoff, Crystal Structures, volume 1, 1963; COD 9009021). The relaxed volume is 2.4% smaller."], "notes_on_the_results": {"notes": ["Relaxed LuH₂: space group Fm-3m, 3 atoms in the primitive cell, 10.37 Å³ per atom, 9.45 g/cm³", "Neighbours: Lu has 8 H at 2.16 Å and 12 Lu at 3.53 Å [LuH₈ cube]. H has 4 Lu at 2.16 Å.", "Formation energy: −0.758 eV per atom, from hcp Lu (space group P6_3/mmc, ferromagnetic in r²SCAN, unlike the real metal; the moments lower it by about 25 meV per atom) and H₂ molecules.", "Magnetism: no moments. No lower state came from starting with parallel spins.", "Band gap (r²SCAN): none, so it is a metal. The density of states at the Fermi level, averaged over about 0.1 eV, is 0.18 per eV per atom."]}, "run_times": {"this_calculation": ["r²SCAN single point, 4 runs (3 atoms): from 3 s (10×10×10 k-mesh, light settings) to 4 s (10×10×10 k-mesh, spin-polarised, light settings) on 4 vCPUs (Intel Xeon), summing to 15 s.", "r²SCAN relaxation, 2 runs (3 atoms): 4 s (11×11×11 k-mesh, 4 steps) and 9 s (19×19×19 k-mesh, 5 steps) on 4 vCPUs (Intel Xeon).", "r²SCAN single point with band energies (3 atoms, 11×11×11 k-mesh, bands at 232 k-points): 5 s on 4 vCPUs (Intel Xeon).", "Together these used 2.2 vCPU-minutes."]}}